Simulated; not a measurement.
{"formula": "Li3Ni2F7", "space_group": "Cmc2_1", "property": "band gap", "method": {"name": "HSE06, without phonons or spin–orbit coupling", "program": "dft", "known_error": "In our tests on 44 magnetic insulators of 3d metals, HSE06 missed the measured gap, mostly an edge of absorption, by 0.7 eV on average, and was usually too wide."}, "notes": ["Excitations within a partly filled d shell can absorb light far below this gap.", "Coordinates of k are in the reciprocal axes of the conventional cell.", "The remaining notes are on the crystal's structure and ground state.", "r²SCAN+U can choose the wrong magnetic order, or give one to a crystal that really has none."], "structure": {"cell": {"a": 17.853, "b": 5.11, "c": 5.198}, "sites": [["Li", "4a", 0, 0.2427, 0], ["Li", "8b", 0.2031, 0.2775, 0.0867], ["Ni", "8b", 0.1048, 0.2481, 0.5342], ["F", "4a", 0, 0.1143, 0.622], ["F", "8b", 0.075, 0.4139, 0.2023], ["F", "8b", 0.1373, 0.0832, 0.8609], ["F", "8b", 0.2081, 0.3764, 0.4556]], "relaxed_in": "r²SCAN+U (U = 2.4 eV on Ni)", "starting_structure": "a calculated one from the Alexandria database"}, "values": {"band_gap_eV": 6.36, "gap_type": "direct", "valence_top_at": "Γ", "conduction_bottom_at": "Γ", "least_direct_gap_eV": 6.36, "sizes_of_the_largest_moments_within_atomic_spheres_μB": {"Ni": 1.75}}, "ground_state": {"method": "r²SCAN+U", "program": "dft", "energy_above_hull_meV_per_atom": 25, "band_gap_eV": 5.19, "magnetic_order": "antiferromagnetic"}, "notes_on_the_results": {"notes": ["The valence bands are as high at the zone-boundary point k = (1, 0, 0), to within 0.01 eV."]}, "run_times": {"this_property": ["HSE06 single point with band energies (24 atoms, 36 k-points, bands at 5 k-points, spin-polarised): 76 s on 16 vCPUs (Intel Xeon)."]}}